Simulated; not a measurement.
{"formula": "Y2Mn2Cu15", "space_group": "R-3m", "property": "relaxed structure and formation energy", "method": {"name": "r²SCAN", "program": "dft", "known_error": "On magnetic metals in our tests, it missed measured formation enthalpies by 0.08 eV per atom and volumes by 2% on average. Its competing phases and elements may have used any of our builds. Put on one zero, their energies agreed within 0.13 meV per atom in nine of ten, but about one magnetic run in fifty ended in another state."}, "notes": ["A learned potential took the relaxation's first steps, and DFT finished it. No distortion of lower symmetry was looked for, except any that an order of spins or orbitals brings, so the crystal may be unstable against one.", "The hull is built from a list of measured and predicted phases of these elements, in the same method. Most of those were relaxed by a learned potential and then loosely by DFT, which in a few left the potential's cell as it was.", "In our tests the cohesive energies of 22 transition metals missed by 0.4 eV per atom on average, and a compound carries its elements' errors in proportion.", "The states at the Fermi level are averaged over about 0.1 eV.", "A label such as Cu1 counts that element's sites, in the structure's order.", "The formation energy is relative to hcp Y (ferromagnetic in r²SCAN, unlike the real metal; the moments lower that metal by about 40 meV per Y atom), antiferromagnetic δ-Mn (lower in r²SCAN than its usual form) and fcc Cu.", "Our list of phases has no other structure of this formula, so none was compared.", "r²SCAN can give a metal moments that are too large, or that the real one lacks, and can choose the wrong order."], "values": {"formation_energy_eV_per_atom": -0.125, "energy_above_hull_meV_per_atom": 16, "cohesive_energy_eV_per_atom": 3.97, "band_gap_eV": 0.0, "states_at_fermi_level_per_eV_per_atom": 0.44, "unenhanced_sommerfeld_coefficient_mJ_per_K2_per_mol_of_atoms": 1.03, "density_g_per_cm3": 7.92, "volume_Å3_per_atom": 13.69, "magnetic_order": "antiferromagnetic", "kind_of_order_is_decided_in_this_method": true, "net_moment_μB_per_formula_unit": 0.0, "dimensions_of_bonding": 3, "is_polar": false, "nearest_neighbours_Å": {"Mn–Mn": 2.43, "Cu–Cu": 2.45, "Y–Cu": 3.0}, "neighbours": {"Y": "18 Cu at 3.00 to 3.33 Å and 1 Mn at 3.12 Å", "Mn": "1 Mn at 2.43 Å, 12 Cu (3 at 2.60, 3 at 2.66 and 6 at 2.80 Å) and 1 Y at 3.12 Å", "Cu1": "8 Cu (4 at 2.45 and 4 at 2.46 Å), 2 Mn at 2.60 Å and 2 Y at 3.33 Å [icosahedron]", "Cu2": "8 Cu (2 at 2.45, 2 at 2.52 and 4 at 2.59 Å), 2 Mn at 2.80 Å and 2 Y at 3.00 Å", "Cu3": "8 Cu (4 at 2.46 and 4 at 2.59 Å), 1 Mn at 2.66 Å and 3 Y (1 at 3.01, 1 at 3.21 and 1 at 3.23 Å) [distorted icosahedron]"}, "shortest_distances_of_other_pairs_Å": {"Y–Y": 3.84}, "lowest_mixture_of_other_formulas": [{"formula": "YCu5", "space_group": "P6/mmm", "share_of_atoms": 0.632, "formation_energy_eV_per_atom": -0.194, "structure_is_from": "the Materials Project"}, {"formula": "MnCu4", "space_group": "I4/m", "share_of_atoms": 0.301, "formation_energy_eV_per_atom": -0.036, "structure_is_by_analogy": true}, {"formula": "Mn2Cu", "space_group": "I4/mmm", "share_of_atoms": 0.068, "formation_energy_eV_per_atom": -0.118, "structure_is_from": "our own calculations"}], "energy_above_that_mixture_meV_per_atom": 16}, "structure": {"cell": {"a": 8.482, "c": 12.52}, "sites": [["Y", "6c", 0, 0, 0.3465], ["Mn", "6c", 0, 0, 0.0972], ["Cu", "9d", 0.5, 0, 0.5], ["Cu", "18f", 0.2969, 0, 0], ["Cu", "18h", 0.1663, 0.8337, 0.4875]], "relaxed_in": "r²SCAN", "before_relaxation": {"source": "a calculated one from the Alexandria database", "space_group": "R-3m", "cell": {"a": 8.574, "c": 12.6}, "sites": [["Y", "6c", 0, 0, 0.3431], ["Mn", "6c", 0, 0, 0.0982], ["Cu", "9d", 0.5, 0, 0.5], ["Cu", "18f", 0.2956, 0, 0], ["Cu", "18h", 0.1662, 0.8338, 0.486]]}}, "run_times": {"relaxation_and_ground_state": ["The learned potential PET-OMat, first guess at the structure, which DFT may not use (19 atoms): 15 s on 4 vCPUs (AMD EPYC).", "r²SCAN single point (19 atoms, 50 k-points, spin-polarised): 45 s on 4 vCPUs (Intel Xeon).", "r²SCAN single point, 12 runs (spin-polarised): from 10 s (19 atoms, 175 k-points, light settings) to 2.4 min (38 atoms, 108 k-points, light settings) on 16 vCPUs, summing to 10 min.", "r²SCAN relaxation, 2 runs (19 atoms, 175 k-points, spin-polarised, 5 steps): 34 to 63 s each on 16 vCPUs (Intel Xeon).", "r²SCAN single point with band energies (19 atoms, 400 k-points, bands at 110 k-points, spin-polarised): 41 s on 16 vCPUs (AMD EPYC).", "Together these used 3.4 vCPU-hours."]}}